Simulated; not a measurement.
{"material": "P-3m1 PtSe₂(0001) on P-4m2 AlGaAs₂(112) [zincblende (110)]", "family": "metals on semiconductors and insulators", "design": {"substrate": "AlGaAs2", "film": "PtSe2", "fit": 1}, "method": "One abrupt interface between two stoichiometric slabs in vacuum, at 0 K, with the film strained to the substrate. Indices are on the axes of each space group's standard setting. Each crystal was relaxed beforehand in r²SCAN+rVV10 in VASP. The learned potential PET-MAD ranked its faces and endings, and with D3 chose the arrangement, and but for magnetic metals and some other magnets set the film's thinning and inner displacements and each slab's far face, which DFT holds as they are. r²SCAN+rVV10 in our DFT code (PAW, 480 eV, dipole correction) relaxed up to 6 Å on each side of the interface, and the same atoms of each slab alone, for up to three pairs of endings. The values are those of the pair with the highest work of separation less the cost of its two cuts, which is the potential's less what the bare slabs gain in DFT. Band edges are those of the unstrained bulk crystals in HSE06, plus any spin–orbit shift from r²SCAN in VASP, lined up by the atoms' potentials in each slab's middle, and followed to the interface along any field there.", "check_against_measurements": {"summary": "The barriers were compared with published measurements on 249 pairs, whatever face was measured and with a pair's two barriers related by its measured gap, and were 0.45 eV off for electrons and 0.53 for holes (root mean square), with the largest misses on wide gaps. Their differences between two substrates under one metal beat predicting none, though for electrons only narrowly without the gaps of over 5 eV, but those between two metals on one substrate didn't: they were 0.44 eV off against 0.38, though 70% of those measured at 0.2 eV or more had the right sign. The works were compared with those of 62 pairs, mostly from liquid drops on ceramics or glass and then raised by 28% (the median by which the solid metals' calculated surface energies exceed their liquids' measured surface tensions), and were 0.76 J/m² too high on average, most of all on nitrides, SiC and diamond, and their differences were worse than predicting none (1.04 against 0.54 J/m²). The dipole is unchecked. Where two metals' barriers were calculated to differ by 0.65 eV or more, the measured difference was typically a third of that, so a ranking of metals is the calculation's, and may not hold in real contacts. The 25 electron barriers that were calculated at 0.6 eV or less, with 1.5 eV or more for holes, were 0.5 eV too low on average. About a fifth of the library was added after this comparison: most of its magnets, ordered alloys and semimetals, every crystal of over 24 atoms, and those with Pr, Nd or a noble gas. Eleven electron barriers with those metals, seven of them Cr's, were then 0.77 eV off, or 0.43 without Cr on BN, which was 2.2 eV too low. Three more were stopped unfinished.", "properties": {"electron barrier": {"bar": "missed, with an error in a change of substrate of 0.63 eV, against a bar of 0.40 and 1.31 for predicting no change", "least_change_taken_as_resolved": "0.65 eV"}, "hole barrier": {"bar": "missed, with an error in a change of substrate of 0.80 eV, against a bar of 0.40 and 1.71 for predicting no change", "least_change_taken_as_resolved": "0.8 eV"}}, "failed": {"a barrier's change between two metals on one substrate": "an error of 0.44 eV, against a bar of 0.40 and 0.38 for predicting no change", "work of separation": "an error in a change of 1.04 J/m², against a bar of 0.45 and 0.54 for predicting no change"}}, "known_limit": "Against measurements of liquid metals on crystals with a gap, this method's works of separation did worse than predicting no change. They are those of ideal, clean faces, and can be many times the measured ones, above all on diamond, SiC and nitrides.", "warnings": ["AlGaAs₂ is a small ordered cell, which stands for a crystal whose mixed atoms are usually disordered. Its gap and band edges may differ from a random one's by a few tenths of an eV.", "Nothing tests how far the two crystals would react in time, or whether this interface could be grown. Other faces, endings or oxygen contents can give very different values."], "caution": "Some of these results are doubtful; see the notes after them.", "substrate": {"formula": "AlGaAs2", "space_group": "P-4m2", "lattice_lengths_A": [3.996, 3.996, 5.672], "face": "(112)", "cells_in_the_ending": 1, "outer_planes_before_relaxing": "AlGaAs₂, AlGaAs₂ at 2.0 Å", "on_the_relaxed_bare_face": "each element's outermost atom lies at a depth of 0.0 Å for As, 0.7 Å for Ga and 0.7 Å for Al", "hse06_gap_eV": 1.75, "r2scan_rvv10_gap_without_spin_orbit_coupling_eV": 1.46, "spin_orbit_coupling_included": true, "bare_ionisation_energy_eV": 5.46, "bare_electron_affinity_eV": 3.71}, "film": {"formula": "PtSe2", "space_group": "P-3m1", "lattice_lengths_A": [3.73, 3.73, 5.346], "face": "(0001)", "cells_in_the_ending": 1, "outer_planes_before_relaxing": "Se, Pt at 1.3 Å, Se at 2.6 Å", "on_the_relaxed_bare_face": "each element's outermost atom lies at a depth of 0.0 Å for Se and 1.3 Å for Pt", "note": "The lattice lengths are the unstrained crystal's, and the bare levels the strained film's.", "bare_work_function_eV": 4.96}, "fit": "11 cells of PtSe₂(0001) on 3 of AlGaAs₂(112), with [5-4-10] along [20-1], in 135.7 Å² and 231 atoms; the film is strained by +4.4% and −1.9% in the plane and −1.5% along its normal", "values": {"electron_barrier_eV": 1.1, "hole_barrier_eV": 0.65, "work_of_separation_J_per_m2": 0.27, "shortest_distance_across_A": 2.55, "interface_dipole_eV": 0.15}, "standard_errors": {"electron_barrier_eV": 0.1, "hole_barrier_eV": 0.1, "interface_dipole_eV": 0.1}, "definitions": {"electron_barrier_eV": "The substrate's conduction edge less the Fermi level.", "hole_barrier_eV": "The Fermi level less the substrate's valence edge.", "work_of_separation_J_per_m2": "The energy to part the interface into two relaxed slabs, with the film still strained.", "shortest_distance_across_A": "The shortest distance between an atom of the substrate and one of the film.", "interface_dipole_eV": "How far joining raises the film's levels against the substrate's, from where a common vacuum level puts them.", "standard_errors": "Rough allowances for tied endings, a field in a slab, charge in r²SCAN's bands or a semimetal's gap on the k-mesh. They aren't statistical, and leave out the method's own error."}, "search": ["the learned potential PET-MAD, with D3's dispersion, relaxed 32 placings, and has a work of separation of 0.31 J/m² for this one", "AlGaAs₂ ends, before relaxing and in one cell of its face, in AlGaAs₂, AlGaAs₂ at 2.0 Å", "PtSe₂ ends, before relaxing and in one cell of its face, in Se, Pt at 1.3 Å, Se at 2.6 Å", "AlGaAs₂'s indices are on its ordered cell's axes, and its (112) is the (110) face of its parent zincblende"], "other_endings": [], "bonding": "shortest distance across 2.55 Å (Se–Al, the film's atom first); contacts within 1.17 times their covalent radii and 0.7 Å of both atoms' shortest: Se–Al 2.2 per nm² at 2.55–2.67 Å, Se–Ga 1.5 per nm² at 2.64–2.68 Å, Se–As 2.2 per nm² at 2.67–2.76 Å", "structure": {"cell_A": [[5.651, 8.007, 0.0], [-11.302, 8.007, 0.0], [0.0, 0.0, 50.4]], "symbols": "As Ga Al As As Ga Al As As Ga Al As As Ga Al As As Ga Al As As Ga Al As As Ga Al As As Ga Al As As Ga Al As As Ga Al As As Ga Al As As Ga Al As As Ga Al As As Ga Al As As Ga Al As As Ga Al As As Ga Al As As Ga Al As As Ga Al As As Ga Al As As Ga Al As As Ga Al As As Ga Al As As Ga Al As As Ga Al As As Ga Al As As Ga Al As As Ga Al As As Ga Al As As Ga Al As As Ga Al As As Ga Al As As Ga Al As Se Pt Se Se Pt Se Se Pt Se Se Pt Se Se Pt Se Se Pt Se Se Pt Se Se Pt Se Se Pt Se Se Pt Se Se Pt Se Se Pt Se Se Pt Se Se Pt Se Se Pt Se Se Pt Se Se Pt Se Se Pt Se Se Pt Se Se Pt Se Se Pt Se Se Pt Se Se Pt Se Se Pt Se Se Pt Se Se Pt Se Se Pt Se Se Pt Se Se Pt Se Se Pt Se Se Pt Se Se Pt Se Se Pt Se", "substrate_atoms": 132, "positions_from_the_learned_potential_A": [[-1.61, 9.97, 7.4], [-6.07, 11.96, 8.08], [5.23, 7.97, 8.07], [-7.23, 5.96, 7.41], [-9.88, 7.96, 9.64], [-2.81, 9.96, 9.56], [-2.81, 13.97, 9.53], [-4.23, 11.97, 9.66], [-7.1, 5.95, 11.6], [-5.67, 15.96, 11.65], [-5.66, 11.97, 11.65], [-1.43, 9.97, 11.62], [-4.24, 11.96, 13.63], [-2.83, 13.96, 13.63], [-2.83, 9.96, 13.63], [-9.89, 7.96, 13.63], [-1.41, 9.96, 15.63], [-5.65, 11.97, 15.63], [-5.65, 15.97, 15.63], [-7.06, 5.96, 15.64], [-9.89, 7.97, 17.63], [-2.83, 9.97, 17.64], [-2.83, 13.97, 17.64], [-4.24, 11.98, 17.64], [-7.06, 5.97, 19.64], [-5.65, 15.98, 19.64], [-5.65, 11.98, 19.64], [-1.41, 9.98, 19.64], [-4.24, 11.99, 21.64], [-2.83, 13.99, 21.64], [-2.83, 9.99, 21.64], [-9.89, 7.99, 21.64], [-1.38, 9.94, 23.59], [-5.67, 12.01, 23.62], [-11.29, 8.01, 23.65], [-7.05, 5.97, 23.59], [-9.79, 8.04, 25.61], [-2.83, 9.95, 25.54], [-2.8, 13.97, 25.56], [-4.2, 11.99, 25.58], [-7.27, 5.9, 27.65], [-5.94, 7.83, 27.15], [-5.42, 12.0, 27.67], [-1.81, 9.89, 27.69], [-7.26, 9.97, 7.4], [-0.42, 3.95, 8.08], [-0.42, 7.97, 8.07], [4.07, 5.96, 7.41], [1.42, 7.96, 9.64], [-8.46, 9.96, 9.56], [2.84, 5.96, 9.53], [1.42, 3.96, 9.66], [-7.1, 13.96, 11.6], [-0.02, 7.95, 11.65], [-0.01, 3.96, 11.65], [-7.08, 9.97, 11.62], [1.41, 3.95, 13.63], [2.83, 5.95, 13.63], [-8.48, 9.96, 13.63], [1.41, 7.96, 13.63], [-7.06, 9.96, 15.63], [0.0, 3.96, 15.63], [-0.0, 7.96, 15.63], [-7.06, 13.97, 15.64], [1.41, 7.97, 17.63], [-8.48, 9.97, 17.64], [2.83, 5.97, 17.64], [1.41, 3.97, 17.64], [-7.06, 13.98, 19.64], [-0.0, 7.98, 19.64], [0.0, 3.97, 19.64], [-7.06, 9.98, 19.64], [1.41, 3.98, 21.64], [2.83, 5.98, 21.64], [-8.48, 9.99, 21.64], [1.41, 7.99, 21.64], [-7.06, 10.0, 23.62], [0.02, 3.98, 23.67], [0.03, 7.94, 23.67], [4.23, 6.02, 23.67], [1.38, 7.96, 25.75], [-8.4, 10.05, 25.66], [2.85, 6.01, 25.71], [1.45, 4.01, 25.73], [-6.85, 14.01, 27.61], [-11.23, 8.09, 27.56], [-0.15, 4.07, 27.59], [-6.89, 9.99, 27.62], [-1.61, 1.96, 7.4], [-0.42, 11.96, 8.08], [-6.07, 7.97, 8.07], [-1.58, 5.96, 7.41], [-4.23, 7.96, 9.64], [2.84, 9.96, 9.56], [-2.81, 5.96, 9.53], [-4.23, 3.96, 9.66], [-1.45, 5.95, 11.6], [-5.67, 7.95, 11.65], [-0.01, 11.97, 11.65], [-1.43, 1.96, 11.62], [-4.24, 3.95, 13.63], [-2.83, 5.95, 13.63], [2.83, 9.96, 13.63], [-4.24, 7.96, 13.63], [-1.41, 1.96, 15.63], [0.0, 11.97, 15.63], [-5.65, 7.96, 15.63], [-1.41, 5.96, 15.64], [-4.24, 7.97, 17.63], [2.83, 9.97, 17.64], [-2.83, 5.97, 17.64], [-4.24, 3.97, 17.64], [-1.41, 5.97, 19.64], [-5.65, 7.98, 19.64], [0.0, 11.98, 19.64], [-1.41, 1.97, 19.64], [-4.24, 3.98, 21.64], [-2.83, 5.98, 21.64], [2.83, 9.99, 21.64], [-4.24, 7.99, 21.64], [-1.42, 1.98, 23.67], [0.01, 11.95, 23.66], [-5.68, 7.97, 23.57], [-1.42, 5.96, 23.65], [-4.21, 7.92, 25.5], [2.77, 9.96, 25.66], [-2.87, 5.88, 25.62], [-4.32, 3.92, 25.74], [-1.65, 5.93, 27.67], [-0.39, 7.96, 27.5], [-0.38, 11.83, 27.56], [-1.42, 2.0, 27.63], [2.33, 8.28, 43.0], [0.93, 9.96, 41.72], [0.05, 7.99, 40.45], [2.17, 8.17, 37.79], [0.78, 9.85, 36.51], [-0.1, 7.89, 35.22], [2.08, 8.06, 32.54], [0.65, 9.76, 31.41], [-0.23, 7.83, 30.15], [2.84, 4.64, 43.0], [1.44, 6.32, 41.72], [0.56, 4.35, 40.45], [2.69, 4.53, 37.79], [1.29, 6.21, 36.51], [0.41, 4.25, 35.22], [2.54, 4.44, 32.59], [1.12, 6.11, 31.36], [0.28, 4.14, 30.07], [-0.24, 2.46, 43.0], [-1.64, 4.13, 41.72], [-2.52, 2.17, 40.45], [-0.4, 2.34, 37.79], [-1.79, 4.02, 36.51], [-2.67, 2.06, 35.22], [-0.62, 2.22, 32.58], [-1.98, 3.92, 31.28], [2.86, 9.96, 29.9], [-4.86, 11.19, 43.0], [-6.26, 12.87, 41.72], [-7.15, 10.91, 40.45], [-5.02, 11.08, 37.79], [-6.41, 12.76, 36.51], [-7.29, 10.8, 35.22], [-5.18, 11.08, 32.69], [-6.57, 12.66, 31.31], [-7.47, 10.63, 30.16], [-7.94, 9.01, 43.0], [-9.34, 10.69, 41.72], [-10.23, 8.72, 40.45], [-8.1, 8.9, 37.79], [1.81, 2.57, 36.51], [-10.38, 8.62, 35.22], [-8.32, 8.82, 32.7], [1.63, 2.45, 31.35], [-10.48, 8.44, 29.99], [-5.38, 14.83, 43.0], [4.53, 8.5, 41.72], [3.64, 6.54, 40.45], [-5.53, 14.72, 37.79], [4.37, 8.39, 36.51], [3.49, 6.43, 35.22], [-5.69, 14.67, 32.59], [4.23, 8.27, 31.2], [3.35, 6.26, 29.93], [-1.27, 9.74, 43.0], [-2.67, 11.41, 41.72], [-3.55, 9.45, 40.45], [-1.42, 9.62, 37.79], [-2.82, 11.3, 36.51], [-3.7, 9.34, 35.22], [-1.72, 9.55, 32.7], [-3.02, 11.19, 31.33], [-3.95, 9.21, 30.11], [-4.35, 7.55, 43.0], [-5.75, 9.23, 41.72], [-6.63, 7.27, 40.45], [-4.51, 7.44, 37.79], [-5.9, 9.12, 36.51], [-6.78, 7.16, 35.22], [-4.64, 7.37, 32.74], [-6.06, 9.04, 31.53], [-6.89, 7.09, 30.27], [-7.43, 5.37, 43.0], [-8.83, 7.05, 41.72], [-4.06, 13.09, 40.45], [-1.94, 13.26, 37.79], [-8.98, 6.94, 36.51], [-4.21, 12.98, 35.22], [-2.19, 13.14, 32.68], [-9.13, 6.82, 31.36], [-4.42, 12.74, 29.92], [-0.75, 6.1, 43.0], [-2.15, 7.77, 41.72], [-3.04, 5.81, 40.45], [-0.91, 5.98, 37.79], [-2.3, 7.66, 36.51], [-3.18, 5.7, 35.22], [-1.2, 5.86, 32.67], [-2.52, 7.58, 31.38], [-3.41, 5.62, 30.07], [-3.84, 3.92, 43.0], [-5.23, 5.59, 41.72], [-0.47, 11.63, 40.45], [-3.99, 3.8, 37.79], [-5.39, 5.48, 36.51], [-0.62, 11.53, 35.22], [-4.07, 3.68, 32.64], [-5.51, 5.4, 31.51], [-0.66, 11.5, 30.18]], "relaxed_positions_A": [[-1.61, 9.97, 7.4], [-6.07, 11.96, 8.08], [5.23, 7.97, 8.07], [-7.23, 5.96, 7.41], [-9.88, 7.96, 9.64], [-2.81, 9.96, 9.56], [-2.81, 13.97, 9.53], [-4.23, 11.97, 9.66], [-7.1, 5.95, 11.6], [-5.67, 15.96, 11.65], [-5.66, 11.97, 11.65], [-1.43, 9.97, 11.62], [-4.24, 11.96, 13.63], [-2.83, 13.96, 13.63], [-2.83, 9.96, 13.63], [-9.89, 7.96, 13.63], [-1.41, 9.96, 15.63], [-5.65, 11.97, 15.63], [-5.65, 15.97, 15.63], [-7.06, 5.96, 15.64], [-9.89, 7.97, 17.63], [-2.83, 9.97, 17.64], [-2.83, 13.97, 17.64], [-4.24, 11.98, 17.64], [-7.06, 5.97, 19.64], [-5.65, 15.98, 19.64], [-5.65, 11.98, 19.64], [-1.41, 9.98, 19.64], [-4.24, 11.99, 21.64], [-2.83, 13.99, 21.64], [-2.83, 9.99, 21.64], [-9.89, 7.99, 21.64], [-1.38, 9.93, 23.59], [-5.67, 12.0, 23.62], [-11.29, 8.0, 23.65], [-7.04, 5.95, 23.59], [-9.77, 8.0, 25.6], [-2.82, 9.93, 25.54], [-2.81, 13.94, 25.55], [-4.2, 11.95, 25.57], [-7.27, 5.88, 27.65], [-5.93, 7.8, 27.12], [-5.47, 11.95, 27.64], [-1.79, 9.86, 27.7], [-7.26, 9.97, 7.4], [-0.42, 3.95, 8.08], [-0.42, 7.97, 8.07], [4.07, 5.96, 7.41], [1.42, 7.96, 9.64], [-8.46, 9.96, 9.56], [2.84, 5.96, 9.53], [1.42, 3.96, 9.66], [-7.1, 13.96, 11.6], [-0.02, 7.95, 11.65], [-0.01, 3.96, 11.65], [-7.08, 9.97, 11.62], [1.41, 3.95, 13.63], [2.83, 5.95, 13.63], [-8.48, 9.96, 13.63], [1.41, 7.96, 13.63], [-7.06, 9.96, 15.63], [0.0, 3.96, 15.63], [0.0, 7.96, 15.63], [-7.06, 13.97, 15.64], [1.41, 7.97, 17.63], [-8.48, 9.97, 17.64], [2.83, 5.97, 17.64], [1.41, 3.97, 17.64], [-7.06, 13.98, 19.64], [0.0, 7.98, 19.64], [0.0, 3.97, 19.64], [-7.06, 9.98, 19.64], [1.41, 3.98, 21.64], [2.83, 5.98, 21.64], [-8.48, 9.99, 21.64], [1.41, 7.99, 21.64], [-7.05, 9.99, 23.61], [0.04, 3.96, 23.68], [0.03, 7.93, 23.68], [4.23, 6.0, 23.66], [1.41, 7.95, 25.76], [-8.38, 10.02, 25.66], [2.88, 6.0, 25.72], [1.48, 3.99, 25.73], [-6.84, 13.99, 27.62], [-11.26, 8.07, 27.51], [-0.13, 4.04, 27.58], [-6.91, 9.92, 27.64], [-1.61, 1.96, 7.4], [-0.42, 11.96, 8.08], [-6.07, 7.97, 8.07], [-1.58, 5.96, 7.41], [-4.23, 7.96, 9.64], [2.84, 9.96, 9.56], [-2.81, 5.96, 9.53], [-4.23, 3.96, 9.66], [-1.45, 5.95, 11.6], [-5.67, 7.95, 11.65], [-0.01, 11.97, 11.65], [-1.43, 1.96, 11.62], [-4.24, 3.95, 13.63], [-2.83, 5.95, 13.63], [2.83, 9.96, 13.63], [-4.24, 7.96, 13.63], [-1.41, 1.96, 15.63], [0.0, 11.97, 15.63], [-5.65, 7.96, 15.63], [-1.41, 5.96, 15.64], [-4.24, 7.97, 17.63], [2.83, 9.97, 17.64], [-2.83, 5.97, 17.64], [-4.24, 3.97, 17.64], [-1.41, 5.97, 19.64], [-5.65, 7.98, 19.64], [0.0, 11.98, 19.64], [-1.41, 1.97, 19.64], [-4.24, 3.98, 21.64], [-2.83, 5.98, 21.64], [2.83, 9.99, 21.64], [-4.24, 7.99, 21.64], [-1.42, 1.98, 23.66], [0.02, 11.94, 23.66], [-5.68, 7.96, 23.59], [-1.4, 5.94, 23.65], [-4.18, 7.89, 25.5], [2.81, 9.96, 25.68], [-2.83, 5.86, 25.64], [-4.31, 3.91, 25.75], [-1.61, 5.91, 27.71], [-0.35, 7.95, 27.5], [-0.39, 11.81, 27.54], [-1.4, 1.99, 27.66], [2.24, 8.34, 43.0], [0.84, 10.02, 41.72], [-0.04, 8.05, 40.45], [2.08, 8.23, 37.79], [0.69, 9.91, 36.51], [-0.19, 7.95, 35.23], [2.04, 8.1, 32.58], [0.6, 9.8, 31.46], [-0.26, 7.85, 30.18], [2.75, 4.7, 43.0], [1.35, 6.38, 41.72], [0.47, 4.41, 40.45], [2.6, 4.59, 37.79], [1.2, 6.27, 36.51], [0.32, 4.31, 35.23], [2.5, 4.49, 32.64], [1.08, 6.15, 31.42], [0.23, 4.17, 30.11], [-0.33, 2.52, 43.0], [-1.73, 4.19, 41.72], [-2.61, 2.23, 40.45], [-0.49, 2.4, 37.79], [-1.88, 4.08, 36.51], [-2.76, 2.12, 35.23], [-0.68, 2.27, 32.62], [-2.04, 3.96, 31.31], [2.74, 9.98, 29.96], [-4.95, 11.25, 43.0], [-6.35, 12.93, 41.72], [-7.24, 10.96, 40.45], [-5.11, 11.14, 37.79], [-6.5, 12.82, 36.51], [-7.38, 10.86, 35.23], [-5.19, 11.12, 32.69], [-6.6, 12.72, 31.38], [-7.55, 10.73, 30.2], [-8.04, 9.07, 43.0], [-9.44, 10.74, 41.72], [-10.32, 8.78, 40.45], [-8.19, 8.95, 37.79], [1.72, 2.63, 36.51], [-10.47, 8.67, 35.23], [-8.36, 8.85, 32.74], [1.58, 2.5, 31.41], [-10.53, 8.49, 30.01], [-5.47, 14.89, 43.0], [4.44, 8.56, 41.72], [3.55, 6.6, 40.45], [-5.62, 14.78, 37.79], [4.28, 8.45, 36.51], [3.4, 6.49, 35.23], [-5.72, 14.72, 32.6], [4.19, 8.32, 31.25], [3.28, 6.31, 29.99], [-1.36, 9.8, 43.0], [-2.76, 11.47, 41.72], [-3.64, 9.51, 40.45], [-1.51, 9.68, 37.79], [-2.91, 11.36, 36.51], [-3.79, 9.4, 35.23], [-1.75, 9.59, 32.71], [-3.06, 11.24, 31.34], [-3.98, 9.26, 30.1], [-4.44, 7.61, 43.0], [-5.84, 9.29, 41.72], [-6.72, 7.32, 40.45], [-4.6, 7.5, 37.79], [-5.99, 9.18, 36.51], [-6.87, 7.22, 35.23], [-4.68, 7.43, 32.73], [-6.11, 9.1, 31.55], [-6.94, 7.17, 30.26], [-7.52, 5.43, 43.0], [-8.92, 7.1, 41.72], [-4.15, 13.15, 40.45], [-2.03, 13.32, 37.79], [-9.07, 6.99, 36.51], [-4.3, 13.04, 35.23], [-2.23, 13.2, 32.69], [-9.16, 6.89, 31.38], [-4.47, 12.77, 29.91], [-0.84, 6.16, 43.0], [-2.24, 7.83, 41.72], [-3.13, 5.87, 40.45], [-1.0, 6.04, 37.79], [-2.39, 7.72, 36.51], [-3.27, 5.76, 35.23], [-1.25, 5.9, 32.69], [-2.56, 7.61, 31.38], [-3.47, 5.65, 30.08], [-3.93, 3.97, 43.0], [-5.33, 5.65, 41.72], [-0.56, 11.69, 40.45], [-4.08, 3.86, 37.79], [-5.48, 5.54, 36.51], [-0.71, 11.59, 35.23], [-4.14, 3.74, 32.66], [-5.58, 5.45, 31.52], [-0.69, 11.53, 30.18]], "largest_force_eV_per_A": 0.04}, "notes_on_the_results": {"warnings": ["PtSe₂ has few states at its Fermi level, which its faces, strain or doping can therefore move, and it's calculated without spin–orbit coupling. On this k-mesh its slab shows a gap of 0.19 eV, within which that level is unsure, and the standard errors allow half of it.", "The calculated cell of PtSe₂ differs in shape from its measured one by over 5%, so the fit and the strains may not be the real crystal's."]}, "run_times": ["structure search with the learned potential PET-MAD and D3 (231 atoms): 564 s on 16 vCPUs (AMD EPYC).", "r²SCAN+rVV10 potentials and edges of a bulk crystal in our DFT code (4 atoms): 7 s on 16 vCPUs (Intel Xeon).", "HSE06 band edges of a bulk crystal in our DFT code (4 atoms): 9 s on 16 vCPUs (AMD EPYC).", "r²SCAN+rVV10 relaxation of a slab in our DFT code, 3 runs (99 to 231 atoms): 85 to 1,501 s each on 16 vCPUs (AMD EPYC).", "r²SCAN+rVV10 single point of a slab in our DFT code (231 atoms): 901 s on 60 vCPUs (Intel Xeon).", "r²SCAN+rVV10 single point of a slab in our DFT code, 2 runs (99 to 132 atoms): 245 to 846 s each on 16 vCPUs (AMD EPYC, Intel Xeon)."]}